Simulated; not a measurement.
{"formula": "ZrPd9Cu2", "space_group": "P4/mmm", "property": "plasma frequency and Fermi velocity", "method": {"name": "r²SCAN", "program": "The DFT code and BoltzTraP2 26.3.1", "known_error": "In our tests on 28 metals, its plasma frequencies missed the measured ones by 13% in the median and were mostly too high, most of all in the magnets Fe and FeSn, at 1.7 and 2.6 times the measured."}, "notes": ["BoltzTraP2 interpolated the bands from 5040 irreducible k-points. The sums over the Fermi surface are at 300 K, without spin–orbit coupling. The plasma frequency is Drude's, unscreened. All electrons are taken to have one mean free path λ, which isn't calculated. Correlations that make electrons heavier are left out."], "structure": {"cell": {"a": 3.932, "c": 11.508}, "sites": [["Zr", "1a", 0, 0, 0], ["Pd", "1c", 0.5, 0.5, 0], ["Pd", "2e", 0, 0.5, 0.5], ["Pd", "2h", 0.5, 0.5, 0.3368], ["Pd", "4i", 0, 0.5, 0.1735], ["Cu", "2g", 0, 0, 0.3413]], "relaxed_in": "r²SCAN", "starting_structure": "a calculated one from the Alexandria database"}, "values": {"plasma_frequency_eV": 3.64, "rms_fermi_velocity_1e5_m_per_s": 2.95, "resistivity_times_mean_free_path_1e-16_ohm_m2": 13.6, "lowest_plasma_frequency_eV": 3.45, "highest_plasma_frequency_eV": 3.73, "resistivity_times_mean_free_path_along_best_axis_1e-16_ohm_m2": 13.6, "resistivity_times_mean_free_path_along_worst_axis_1e-16_ohm_m2": 13.7}, "ground_state": {"method": "r²SCAN", "program": "dft", "energy_above_hull_meV_per_atom": 39, "magnetic_order": "none"}, "notes_on_the_results": {"notes": ["The plasma frequency is 3.73 eV in the ab plane and 3.45 along c, with a root mean square of 3.64. On their own k-mesh, these sums have 0.87 states per eV and atom at the Fermi level.", "The resistivity times λ is 13.6 × 10⁻¹⁶ Ω m² in the ab plane and 13.7 along c, with a harmonic mean of 13.6."]}, "run_times": {"this_property": ["r²SCAN single point with band energies (12 atoms, 256 k-points, bands at 56 k-points): 41 s on 4 vCPUs (Intel Xeon).", "r²SCAN single point with band energies, 19 runs (12 atoms, 256 k-points): from 8 s (bands at 126 k-points) to 44 s (bands at 720 k-points) on 16 vCPUs, summing to 7.9 min.", "BoltzTraP2, band interpolation and Boltzmann transport, 5 runs (12 atoms, 9 bands): from 4 s (56 irreducible k-points) to 28 s (1,836 irreducible k-points) on 4 vCPUs (AMD EPYC), summing to 49 s.", "BoltzTraP2, band interpolation and Boltzmann transport (12 atoms, 9 bands, 5,040 irreducible k-points): 1.9 min on 32 vCPUs (AMD EPYC).", "Together these used 3.2 vCPU-hours."]}}